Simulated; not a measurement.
{"formula": "CdTe", "space_group": "F-43m", "property": "the optical frequencies, with the atoms that move in each", "method": {"name": "lattice dynamics at Γ, starting from the crystal as relaxed in HSEsol", "program": "our DFT code", "run_in": "HSEsol", "as_run": ["Our DFT code calculated the vibrations at Γ by perturbation theory in HSEsol, for the relaxed crystal."], "in_general": "The harmonic frequencies at the zone centre of the primitive cell are calculated in the ground state's own method and magnetic order, for a metal or an insulator. They leave out the longitudinal shift, anharmonicity and the rest of the zone, so they can't show that a crystal is stable. Against 15 or more crystals' measurements, r²SCAN's and HSE06's highest frequency was typically 2 or 3% off, more if soft. Our DFT code gives the force constants, or VASP the forces on displaced atoms, from which our own scripts take them. The scripts impose the crystal's symmetry and the acoustic sum rule, and find the modes."}, "notes": ["Our DFT code calculated the vibrations at Γ by perturbation theory in HSEsol, for the relaxed crystal."], "structure": {"cell": {"a": 6.477}, "sites": [["Cd", "4a", 0, 0, 0], ["Te", "4c", 0.25, 0.25, 0.25]], "relaxed_in": "HSEsol", "starting_structure": "a measured one from the Crystallography Open Database"}, "values": {"lowest_optical_vibration_at_Γ_in_cm⁻¹": 144, "highest_vibration_at_Γ_without_the_longitudinal_shift_in_cm⁻¹": 144}, "notes_on_the_results": {"notes": ["Optical vibrations at Γ in cm⁻¹: 144 (×3). Its kinetic energy is 53% Cd and 47% Te. In a polar crystal these are the transverse frequencies.", "Each element's frequency in cm⁻¹, if one of its atoms moved in every primitive cell, all in step, with the other atoms held, as a root mean square over sites and directions: Cd 105 and Te 99. The root mean square of all the frequencies at Γ, with the three acoustic ones as zero, is 102 cm⁻¹."]}, "run_times": {"this_calculation": ["Our DFT code, HSEsol DFPT Γ-point phonons with their ground state (2 atoms, 7×7×7 k-mesh): 4.0 min on 16 vCPUs (Intel Xeon)."]}}